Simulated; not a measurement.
{"what": "the Zr 3d, Hf 4f and O 1s XPS lines at a defect", "defect": "a vacancy of O", "place": "4.5 Å into the orthorhombic Hf₀.₅Zr₀.₅O₂ from interface 2, orthorhombic Hf₀.₅Zr₀.₅O₂(100) over amorphous SiO₂", "stack": "orthorhombic Hf₀.₅Zr₀.₅O₂(100) on amorphous SiO₂", "series": ["XPS lines: the O vacancy in a stack of orthorhombic Hf₀.₅Zr₀.₅O₂(100) on amorphous SiO₂, by its depth at interface 2, orthorhombic Hf₀.₅Zr₀.₅O₂(100) over amorphous SiO₂"], "model": "The clean cell has 261 atoms and is 11.3 × 11.3 Å in the plane. It repeats 13 Å of orthorhombic Hf₀.₅Zr₀.₅O₂ and 13 Å of amorphous SiO₂, with no vacuum. The periodic stack has 13 Å of orthorhombic Hf₀.₅Zr₀.₅O₂(100), at its own lattice, and 13 Å of amorphous SiO₂, with two abrupt interfaces and no hydrogen. The crystal's longest axis is normal to the interfaces, so it is polarised along them, and not across them. The glass was melted and quenched between the crystal's faces, with springs to keep the crystal whole, on the learned potential NEP89, and then annealed on the learned potential PET-MAD, while a restraint kept the layers from polarising along the normal. This one was chosen from 8 that r²SCAN relaxed, by their energies, gaps, built-in fields and odd coordinations. It was made with Hf, of which Zr then replaced half, in an ordered pattern. r²SCAN aged it by keeping whichever of 252 local disturbances lowered it, and relaxed its atoms and its period. It is one model of many possible local structures.", "method": "XPS binding energies by ΔSCF in VASP 6.6.1, with plane waves to 420 eV and PAW potentials, in the screened hybrid HSE06, the meta-GGA r²SCAN and the GGA PBEsol, each self-consistent. A binding energy is the total energy with one core electron taken from one atom, less the ground state's, with the atoms held. The valence electrons relax about the hole. The hole is spherical and has no spin, and the other core electrons are frozen, so there are no multiplets, spin–orbit splittings, satellites or widths. The structures were relaxed beforehand in our DFT code's HSE06. The runs have the one k-point (¼, ¼, ¼). The electron leaves the cell, and the hole's periodic images are removed by this study's own solution of Komsa and Pasquarello's model, with the layers' calculated optical permittivities. That leaves a lone hole at its nearest interface, with the thick layer on each side going on for ever, and with any layer of under 8.5 Å between them as it is. No layer has free carriers. The defect has the lowest form that a search found near its site, from starts that were built by rule or proposed by learned potentials. It's named as it was built, and its bonds show what it became. Only a few of the added and near atoms have a hole. Most near ones were picked for a bond to an added atom or for the largest change of their potential in our DFT code, so they aren't typical. Each charge has the spin that a search for lower electronic states found in our DFT code, and keeps it with the hole. Of the charges that stayed at the defect, those given are up to three that HSE06 has lowest as the Fermi level crosses the gap of orthorhombic Hf₀.₅Zr₀.₅O₂, with the one at its top, and the neutral one of a bare O vacancy. None under −4 was tried, and those over +4 only for some impurities and added protons. The defect's own images are removed by that model too, with static permittivities, and its cell is lined up with the clean stack at the far atoms. The PAW files are Hf_sv_GW, O, Si_GW and Zr_sv. VASP's warning from BRMIX comes once, as a charged cell's run starts from neutral atoms' densities, and is harmless there. Where mixing didn't settle, a run went on by direct minimisation, and any error from FEXCP is that first try's.", "known_errors": "Against measurements, this study's HSE06 values (r²SCAN's at metals) were off on average by 0.32 eV (28.4%) in 55 shifts of atoms at interfaces or defects (with the right sign in 50 of the 51 of 0.3 eV or more), 0.33 eV (12.1%) in 16 shifts between layers (with the right sign in 16 of the 16 of 0.3 eV or more) and 0.42 eV (42% of a typical shift of 1 eV) in 38 lines counted from another element's or from a metal's Fermi level. Our marks are 25% with nine right signs in ten for each of the first two groups, and 0.5 eV for the third. By those, the first misses. Without GeO₂'s values, whose miss led us to change Ge's PAW file, the first group was 0.29 eV (26.6%) off, and the first misses. 49 more measured values have no calculated one. A measured peak's assignment to a bonding is itself often inferred, and some were measured on another shell, as Ga's and Ge's 3d. Of the shifts in the first two groups, O's 12 were 0.50 eV (32.1%) off. As a test of the frozen core, HSE06's shifts between gas molecules were set against all-electron ΔSCF in PySCF: Zr 3d was, in one shift, 0.09 eV (4%) too large; Hf 4f was, on average over 3 shifts, 0.29 eV (21%) too large; O 1s was, on average over 15 shifts, 0.02 eV (1%) off. In r²SCAN, a cell of twice the area moved six shifts in three clean stacks by up to 0.04 eV (4% of a shift of 1 eV), and a 4 × 4 mesh of k-points by up to 0.01. A shift between two layers includes this model's interface dipole. Its error can only be judged from the band offsets, which have the functional's own error too. Over this study's defects the size checks average 0.02, 0.03 and 0.07 eV at charges 0, ±1 and ±2 (about 9, 3 and 6% of the initial-state changes), though far-reaching forms have none. At ±3 and ±4, where few have one, the correction for the defect's images averages 0.4 eV (25%). No higher charge has one, so those are the least sure. ", "notes": ["With the defect in charge +2, 4 bonds beyond the defect's own atoms have formed or broken, so the changes include a rearrangement of the stack."], "conventions": "A shift is positive where the binding energy is higher, and counts from a layer's mean line in the clean stack: Zr 3d, Hf 4f and O 1s from that of the orthorhombic Hf₀.₅Zr₀.₅O₂. A mean line is that of the layer's regular inner atoms, with their mean initial state and the mean screening of up to three of them. A shift's initial-state part is that of the core's Kohn–Sham level in the ground state, and its final-state part is the rest, which comes from how the hole is screened. Each binding energy is calculated as a difference from the same line in a gas, and put on an absolute scale by the measured O 1s at 539.9 eV in H₂O (as given in Huang, J. Chem. Theory Comput., 20, 7990, 2024). A shift uses no measured value. The valence edge of orthorhombic Hf₀.₅Zr₀.₅O₂ is its bulk's, at the layer's middle in the clean stack, in each functional's own bands, and a crystal's includes spin–orbit coupling. Its distance from this cell's last filled level is our DFT code's, with r²SCAN's for PBEsol. A measurement from the Fermi level is higher by that level's height over the edge. An IAO charge is an atom's charge in our DFT code's intrinsic atomic orbitals, in HSE06, without the hole. Atoms keep their numbers in the clean stack. A depth counts from the plane that divides two layers, which an interface's own atoms can lie on either side of. Interface 1 is orthorhombic Hf₀.₅Zr₀.₅O₂(100) under amorphous SiO₂. Interface 2 is orthorhombic Hf₀.₅Zr₀.₅O₂(100) over amorphous SiO₂. Added atoms follow the last. A change is an atom's binding energy with the defect, less its own in the clean stack. Places in Å count from the defect's centre, with z across the layers. A size check is what a cell of twice the area, relaxed again, would add to a line's initial-state part, going by the potential at that atom in our DFT code's HSE06. The values don't include it.", "mean_lines_of_the_clean_stack": [{"line": "Hf 4f", "layer": "orthorhombic Hf₀.₅Zr₀.₅O₂", "inner_atoms": 15, "of_which_a_hole_counts_in_the_mean": 3, "shift_eV": "the zero", "Hf 4f binding energy from the valence edge of orthorhombic Hf₀.₅Zr₀.₅O₂, less that of gaseous HfF₄ from the vacuum, eV": {"HSE06": -11.66, "r²SCAN": -10.88, "PBEsol": -10.62}, "standard_deviation_of_their_initial_state_shifts_in_PBEsol_eV": 0.1, "slope_of_the_layer's_initial_state_shifts_along_z_in_PBEsol_eV_per_nm": 0.14, "part of the line that is screening by the other layers, in the continuum model, eV": 0.06}, {"line": "Zr 3d", "layer": "orthorhombic Hf₀.₅Zr₀.₅O₂", "inner_atoms": 15, "of_which_a_hole_counts_in_the_mean": 3, "shift_eV": "the zero", "Zr 3d binding energy from the valence edge of orthorhombic Hf₀.₅Zr₀.₅O₂, less that of gaseous ZrF₄ from the vacuum, eV": {"HSE06": -11.93, "r²SCAN": -11.14, "PBEsol": -10.85}, "standard_deviation_of_their_initial_state_shifts_in_PBEsol_eV": 0.07, "slope_of_the_layer's_initial_state_shifts_along_z_in_PBEsol_eV_per_nm": 0.14, "part of the line that is screening by the other layers, in the continuum model, eV": 0.05}, {"line": "O 1s", "layer": "orthorhombic Hf₀.₅Zr₀.₅O₂", "inner_atoms": 46, "of_which_a_hole_counts_in_the_mean": 3, "shift_eV": "the zero", "O 1s binding energy from the valence edge of orthorhombic Hf₀.₅Zr₀.₅O₂, eV": {"HSE06": 527.29, "r²SCAN": 527.99, "PBEsol": 528.4}, "standard_deviation_of_their_initial_state_shifts_in_PBEsol_eV": 0.2, "slope_of_the_layer's_initial_state_shifts_along_z_in_PBEsol_eV_per_nm": 0.14, "part of the line that is screening by the other layers, in the continuum model, eV": 0.05}, {"line": "O 1s", "layer": "amorphous SiO₂", "inner_atoms": 40, "of_which_a_hole_counts_in_the_mean": 3, "shift_eV": {"HSE06": 1.84, "r²SCAN": 1.93, "PBEsol": 1.84}, "O 1s binding energy from the valence edge of orthorhombic Hf₀.₅Zr₀.₅O₂, eV": {"HSE06": 529.13, "r²SCAN": 529.92, "PBEsol": 530.24}, "standard_deviation_of_their_initial_state_shifts_in_PBEsol_eV": 0.16, "slope_of_the_layer's_initial_state_shifts_along_z_in_PBEsol_eV_per_nm": -0.28, "part of the line that is screening by the other layers, in the continuum model, eV": -0.11}], "the_same_atoms_in_the_clean_stack": [{"atom": "Zr24", "place": "6.3 Å into the orthorhombic Hf₀.₅Zr₀.₅O₂ from interface 2", "bonds_angstrom": {"O56": 2.037, "O63": 2.084, "O60": 2.13, "O68": 2.135, "O87": 2.188, "O75": 2.252, "O71": 2.326}, "iao_charge": 1.62, "Zr 3d shift, eV": {"HSE06": 0.06, "r²SCAN": 0.06, "PBEsol": 0.05}, "parts_of_PBEsol's_shift_eV": {"initial_state": 0.06, "final_state": -0.01}}, {"atom": "Hf19", "place": "4.0 Å into the orthorhombic Hf₀.₅Zr₀.₅O₂ from interface 2", "bonds_angstrom": {"O114": 2.043, "O52": 2.119, "O93": 2.123, "O87": 2.134, "O76": 2.163, "O68": 2.187, "O109": 2.222}, "iao_charge": 1.53, "Hf 4f shift, eV": {"HSE06": -0.07, "r²SCAN": -0.06, "PBEsol": -0.06}, "parts_of_PBEsol's_shift_eV": {"initial_state": -0.07, "final_state": 0.01}}, {"atom": "O91", "place": "3.0 Å into the orthorhombic Hf₀.₅Zr₀.₅O₂ from interface 2", "bonds_angstrom": {"Hf20": 2.005, "Zr13": 2.051, "Hf9": 2.508}, "bond_angles_degrees": [111, 121, 127], "iao_charge": -0.78, "O 1s shift, eV": {"HSE06": -0.66, "r²SCAN": -0.62, "PBEsol": -0.59}, "parts_of_PBEsol's_shift_eV": {"initial_state": -0.51, "final_state": -0.08}}, {"atom": "O68", "place": "5.2 Å into the orthorhombic Hf₀.₅Zr₀.₅O₂ from interface 2", "bonds_angstrom": {"Zr24": 2.135, "Hf30": 2.157, "Hf19": 2.187, "Zr15": 2.268}, "iao_charge": -0.79, "O 1s shift, eV": {"HSE06": 0.4, "r²SCAN": 0.38, "PBEsol": 0.37}, "parts_of_PBEsol's_shift_eV": {"initial_state": 0.35, "final_state": 0.02}}], "with_the_defect": [{"charge": "+2", "net_spin_moment_mu_B": 0, "Fermi levels at which our DFT code's HSE06 has it lowest of the charges that stayed at the defect, in eV over the valence edge of orthorhombic Hf₀.₅Zr₀.₅O₂ where that layer comes nearest, in a gap of 5.57 eV": [0.0, 3.65], "place": "4.5 Å into the orthorhombic Hf₀.₅Zr₀.₅O₂ from interface 2", "new_bonds_angstrom": {"Zr4–O91": 2.25, "Zr5–O95": 2.31}, "broken_bonds_angstrom": {"Hf9–O91": 3.38, "Hf10–O95": 2.96}, "atoms_with_a_hole": [{"atom": "Zr24", "which": "2.5 Å from the defect's centre", "place": "6.5 Å into the orthorhombic Hf₀.₅Zr₀.₅O₂ from interface 1", "bonds_angstrom": {"O63": 1.981, "O56": 2.01, "O60": 2.08, "O68": 2.082, "O71": 2.217, "O75": 2.254}, "iao_charge": 1.58, "Zr 3d shift, eV": {"HSE06": 0.26, "r²SCAN": 0.23, "PBEsol": 0.2}, "parts_of_PBEsol's_shift_eV": {"initial_state": 0.18, "final_state": 0.02}, "change_eV": {"HSE06": 0.21, "r²SCAN": 0.17, "PBEsol": 0.15}, "parts_of_PBEsol's_change_eV": {"initial_state": 0.12, "final_state": 0.03}, "size_check_eV": 0.06}, {"atom": "Hf19", "which": "2.4 Å from the defect's centre", "place": "3.9 Å into the orthorhombic Hf₀.₅Zr₀.₅O₂ from interface 2", "bonds_angstrom": {"O114": 2.016, "O76": 2.057, "O93": 2.08, "O109": 2.091, "O52": 2.149, "O68": 2.157}, "iao_charge": 1.51, "Hf 4f shift, eV": {"HSE06": 0.34, "r²SCAN": 0.29, "PBEsol": 0.27}, "parts_of_PBEsol's_shift_eV": {"initial_state": 0.27, "final_state": 0.0}, "change_eV": {"HSE06": 0.41, "r²SCAN": 0.36, "PBEsol": 0.33}, "parts_of_PBEsol's_change_eV": {"initial_state": 0.34, "final_state": -0.01}, "size_check_eV": 0.01}, {"atom": "O91", "which": "2.4 Å from the defect's centre", "place": "3.1 Å into the orthorhombic Hf₀.₅Zr₀.₅O₂ from interface 2", "bonds_angstrom": {"Zr13": 2.01, "Hf20": 2.077, "Zr4": 2.247}, "bond_angles_degrees": [105, 113, 136], "iao_charge": -0.77, "O 1s shift, eV": {"HSE06": 0.14, "r²SCAN": 0.13, "PBEsol": 0.09}, "parts_of_PBEsol's_shift_eV": {"initial_state": 0.15, "final_state": -0.06}, "change_eV": {"HSE06": 0.8, "r²SCAN": 0.74, "PBEsol": 0.69}, "parts_of_PBEsol's_change_eV": {"initial_state": 0.66, "final_state": 0.03}, "size_check_eV": 0.07}, {"atom": "O68", "which": "2.3 Å from the defect's centre", "place": "5.2 Å into the orthorhombic Hf₀.₅Zr₀.₅O₂ from interface 2", "bonds_angstrom": {"Zr24": 2.082, "Hf19": 2.157, "Hf30": 2.301, "Zr15": 2.407}, "iao_charge": -0.82, "O 1s shift, eV": {"HSE06": 0.88, "r²SCAN": 0.83, "PBEsol": 0.76}, "parts_of_PBEsol's_shift_eV": {"initial_state": 0.83, "final_state": -0.07}, "change_eV": {"HSE06": 0.48, "r²SCAN": 0.45, "PBEsol": 0.38}, "parts_of_PBEsol's_change_eV": {"initial_state": 0.48, "final_state": -0.1}, "size_check_eV": -0.02}], "near_atoms_angstrom": {"Zr13": [1.29, -1.52, -0.91], "O68": [-1.61, 1.45, 0.77], "Hf19": [-0.16, 2.29, -0.59], "O91": [-0.64, -1.82, -1.41], "Zr24": [-1.36, -0.19, 2.04], "O122": [0.84, -0.05, -2.37], "O60": [-0.99, -2.06, 1.2], "O109": [-1.44, 1.23, -1.86], "O64": [2.48, -0.63, 0.74], "O56": [0.56, -0.14, 2.65], "O52": [1.13, 2.29, 1.12], "O75": [-3.07, -0.65, 0.65], "O93": [1.67, 2.36, -1.56], "Hf28": [2.29, 0.97, 2.17], "Hf20": [-2.38, -2.33, -0.41], "Zr4": [-1.01, -0.49, -3.18], "O72": [1.48, -3.01, 0.5]}, "PBEsol's initial-state changes of the near atoms' lines, with no hole, eV": {"Zr13 3d": 0.37, "O68 1s": 0.48, "Hf19 4f": 0.34, "O91 1s": 0.66, "Zr24 3d": 0.12, "O122 1s": 0.45, "O60 1s": 0.41, "O109 1s": 0.34, "O64 1s": 0.57, "O56 1s": 0.31, "O52 1s": 0.28, "O75 1s": 0.39, "O93 1s": 0.38, "Hf28 4f": 0.27, "Hf20 4f": 0.39, "Zr4 3d": 0.51, "O72 1s": 0.38}}, {"charge": "0", "net_spin_moment_mu_B": 0, "Fermi levels at which our DFT code's HSE06 has it lowest of the charges that stayed at the defect, in eV over the valence edge of orthorhombic Hf₀.₅Zr₀.₅O₂ where that layer comes nearest, in a gap of 5.57 eV": [4.03, 5.09], "place": "4.5 Å into the orthorhombic Hf₀.₅Zr₀.₅O₂ from interface 2", "atoms_with_a_hole": [{"atom": "Zr24", "which": "2.2 Å from the defect's centre", "place": "6.3 Å into the orthorhombic Hf₀.₅Zr₀.₅O₂ from interface 2", "bonds_angstrom": {"O56": 2.017, "O63": 2.09, "O60": 2.114, "O68": 2.116, "O75": 2.266, "O71": 2.324}, "iao_charge": 1.38, "Zr 3d shift, eV": {"HSE06": -0.94, "r²SCAN": -0.85, "PBEsol": -0.74}, "parts_of_PBEsol's_shift_eV": {"initial_state": -0.23, "final_state": -0.51}, "change_eV": {"HSE06": -1.0, "r²SCAN": -0.91, "PBEsol": -0.79}, "parts_of_PBEsol's_change_eV": {"initial_state": -0.29, "final_state": -0.5}, "size_check_eV": 0.0}, {"atom": "Hf19", "which": "2.1 Å from the defect's centre", "place": "4.0 Å into the orthorhombic Hf₀.₅Zr₀.₅O₂ from interface 2", "bonds_angstrom": {"O114": 2.045, "O52": 2.105, "O93": 2.113, "O68": 2.161, "O76": 2.171, "O109": 2.214}, "iao_charge": 1.32, "Hf 4f shift, eV": {"HSE06": -0.65, "r²SCAN": -0.63, "PBEsol": -0.52}, "parts_of_PBEsol's_shift_eV": {"initial_state": -0.13, "final_state": -0.39}, "change_eV": {"HSE06": -0.58, "r²SCAN": -0.57, "PBEsol": -0.46}, "parts_of_PBEsol's_change_eV": {"initial_state": -0.06, "final_state": -0.4}, "size_check_eV": 0.0}, {"atom": "O91", "which": "2.9 Å from the defect's centre", "place": "3.1 Å into the orthorhombic Hf₀.₅Zr₀.₅O₂ from interface 2", "bonds_angstrom": {"Hf20": 1.987, "Zr13": 2.018, "Hf9": 2.656}, "bond_angles_degrees": [112, 124, 125], "iao_charge": -0.76, "O 1s shift, eV": {"HSE06": -0.81, "r²SCAN": -0.76, "PBEsol": -0.72}, "parts_of_PBEsol's_shift_eV": {"initial_state": -0.54, "final_state": -0.18}, "change_eV": {"HSE06": -0.15, "r²SCAN": -0.14, "PBEsol": -0.12}, "parts_of_PBEsol's_change_eV": {"initial_state": -0.03, "final_state": -0.09}, "size_check_eV": 0.01}, {"atom": "O68", "which": "2.5 Å from the defect's centre", "place": "5.2 Å into the orthorhombic Hf₀.₅Zr₀.₅O₂ from interface 2", "bonds_angstrom": {"Zr24": 2.116, "Hf19": 2.161, "Hf30": 2.177, "Zr15": 2.287}, "iao_charge": -0.78, "O 1s shift, eV": {"HSE06": 0.39, "r²SCAN": 0.38, "PBEsol": 0.38}, "parts_of_PBEsol's_shift_eV": {"initial_state": 0.45, "final_state": -0.07}, "change_eV": {"HSE06": 0.0, "r²SCAN": 0.01, "PBEsol": 0.01}, "parts_of_PBEsol's_change_eV": {"initial_state": 0.1, "final_state": -0.09}, "size_check_eV": 0.0}], "near_atoms_angstrom": {"Zr13": [1.07, -1.43, -0.8], "Hf19": [-0.07, 2.09, -0.46], "Zr24": [-1.21, -0.2, 1.84], "O68": [-1.77, 1.54, 0.76], "O122": [0.72, -0.33, -2.61], "O56": [0.61, -0.24, 2.7], "O60": [-1.08, -2.23, 1.27], "O52": [1.17, 2.29, 1.23], "O64": [2.65, -0.7, 0.86], "O109": [-1.5, 1.41, -2.01], "O91": [-0.54, -2.5, -1.38], "O93": [1.78, 2.08, -1.47], "O75": [-3.03, -0.7, 0.58], "Hf28": [2.32, 0.89, 2.17], "Hf20": [-2.3, -2.42, -0.47], "O72": [1.51, -2.98, 0.56], "O113": [-2.6, -0.9, -2.01]}, "PBEsol's initial-state changes of the near atoms' lines, with no hole, eV": {"Zr13 3d": 0.01, "Hf19 4f": -0.06, "Zr24 3d": -0.29, "O68 1s": 0.1, "O122 1s": 0.08, "O56 1s": 0.11, "O60 1s": 0.08, "O52 1s": 0.07, "O64 1s": 0.1, "O109 1s": 0.02, "O91 1s": -0.03, "O93 1s": 0.05, "O75 1s": 0.0, "Hf28 4f": -0.02, "Hf20 4f": -0.09, "O72 1s": 0.01, "O113 1s": 0.01}}, {"charge": "−2", "net_spin_moment_mu_B": 0, "Fermi levels at which our DFT code's HSE06 has it lowest of the charges that stayed at the defect, in eV over the valence edge of orthorhombic Hf₀.₅Zr₀.₅O₂ where that layer comes nearest, in a gap of 5.57 eV": [5.11, 5.57], "place": "4.5 Å into the orthorhombic Hf₀.₅Zr₀.₅O₂ from interface 2", "atoms_with_a_hole": [{"atom": "Zr24", "which": "2.0 Å from the defect's centre", "place": "6.1 Å into the orthorhombic Hf₀.₅Zr₀.₅O₂ from interface 2", "bonds_angstrom": {"O60": 2.07, "O68": 2.106, "O56": 2.119, "O75": 2.247, "O63": 2.251, "O71": 2.594}, "iao_charge": 1.13, "Zr 3d shift, eV": {"HSE06": -2.56, "r²SCAN": -2.25, "PBEsol": -1.93}, "parts_of_PBEsol's_shift_eV": {"initial_state": -1.02, "final_state": -0.91}, "change_eV": {"HSE06": -2.62, "r²SCAN": -2.31, "PBEsol": -1.99}, "parts_of_PBEsol's_change_eV": {"initial_state": -1.08, "final_state": -0.91}, "size_check_eV": 0.0}, {"atom": "Hf19", "which": "2.1 Å from the defect's centre", "place": "4.0 Å into the orthorhombic Hf₀.₅Zr₀.₅O₂ from interface 2", "bonds_angstrom": {"O114": 2.056, "O52": 2.1, "O93": 2.113, "O68": 2.149, "O76": 2.188, "O109": 2.304}, "iao_charge": 1.3, "Hf 4f shift, eV": {"HSE06": -1.1, "r²SCAN": -1.09, "PBEsol": -0.93}, "parts_of_PBEsol's_shift_eV": {"initial_state": -0.36, "final_state": -0.57}, "change_eV": {"HSE06": -1.03, "r²SCAN": -1.02, "PBEsol": -0.88}, "parts_of_PBEsol's_change_eV": {"initial_state": -0.29, "final_state": -0.59}, "size_check_eV": -0.01}, {"atom": "O91", "which": "3.2 Å from the defect's centre", "place": "2.9 Å into the orthorhombic Hf₀.₅Zr₀.₅O₂ from interface 2", "bonds_angstrom": {"Hf20": 2.012, "Zr13": 2.091, "Hf9": 2.28}, "bond_angles_degrees": [107, 119, 134], "iao_charge": -0.76, "O 1s shift, eV": {"HSE06": -1.06, "r²SCAN": -0.96, "PBEsol": -0.83}, "parts_of_PBEsol's_shift_eV": {"initial_state": -0.64, "final_state": -0.19}, "change_eV": {"HSE06": -0.4, "r²SCAN": -0.35, "PBEsol": -0.24}, "parts_of_PBEsol's_change_eV": {"initial_state": -0.13, "final_state": -0.11}, "size_check_eV": -0.02}, {"atom": "O68", "which": "2.5 Å from the defect's centre", "place": "5.2 Å into the orthorhombic Hf₀.₅Zr₀.₅O₂ from interface 2", "bonds_angstrom": {"Zr24": 2.106, "Hf19": 2.149, "Hf30": 2.172, "Zr15": 2.237}, "iao_charge": -0.77, "O 1s shift, eV": {"HSE06": 0.14, "r²SCAN": 0.16, "PBEsol": 0.21}, "parts_of_PBEsol's_shift_eV": {"initial_state": 0.27, "final_state": -0.06}, "change_eV": {"HSE06": -0.26, "r²SCAN": -0.21, "PBEsol": -0.16}, "parts_of_PBEsol's_change_eV": {"initial_state": -0.08, "final_state": -0.08}, "size_check_eV": -0.02}], "near_atoms_angstrom": {"Zr13": [0.86, -1.41, -0.73], "Zr24": [-1.16, -0.25, 1.6], "Hf19": [-0.04, 2.07, -0.42], "O68": [-1.79, 1.56, 0.72], "O122": [0.67, -0.35, -2.59], "O60": [-0.99, -2.27, 1.18], "O56": [0.59, -0.26, 2.8], "O52": [1.21, 2.37, 1.24], "O109": [-1.5, 1.43, -2.09], "O64": [2.76, -0.75, 0.92], "O93": [1.79, 2.1, -1.47], "O91": [-0.57, -2.71, -1.52], "Hf28": [2.22, 0.83, 2.12], "O75": [-3.12, -0.71, 0.61], "Hf20": [-2.27, -2.38, -0.51], "Zr15": [-3.18, 0.81, -0.85], "O72": [1.52, -2.99, 0.58]}, "PBEsol's initial-state changes of the near atoms' lines, with no hole, eV": {"Zr13 3d": -0.52, "Zr24 3d": -1.08, "Hf19 4f": -0.29, "O68 1s": -0.08, "O122 1s": -0.12, "O60 1s": 0.2, "O56 1s": -0.26, "O52 1s": -0.18, "O109 1s": -0.3, "O64 1s": -0.33, "O93 1s": -0.21, "O91 1s": -0.13, "Hf28 4f": -0.35, "O75 1s": -0.21, "Hf20 4f": -0.46, "Zr15 3d": -0.43, "O72 1s": -0.33}}], "agreement_of_the_functionals_on_the_changes": {"margin": 0.1, "all methods": {"on_each_atom's_sign": {"agree": 11, "disagree": 0, "too_close_to_tell": 1}, "on_each_pair's_order": {"agree": 62, "disagree": 0, "too_close_to_tell": 4}}, "r²SCAN against HSE06": {"on_each_atom's_sign": {"agree": 11, "disagree": 0, "too_close_to_tell": 1}, "on_each_pair's_order": {"agree": 63, "disagree": 0, "too_close_to_tell": 3}, "mean_difference": 0.03, "mean_absolute_difference_as_percent_of_the_mean_size": 9.1, "mean_absolute_difference_in_changes_between_atoms_as_percent_of_their_mean_size": 9.6}, "PBEsol against HSE06": {"on_each_atom's_sign": {"agree": 11, "disagree": 0, "too_close_to_tell": 1}, "on_each_pair's_order": {"agree": 62, "disagree": 0, "too_close_to_tell": 4}, "mean_difference": 0.0883, "mean_absolute_difference_as_percent_of_the_mean_size": 22.2, "mean_absolute_difference_in_changes_between_atoms_as_percent_of_their_mean_size": 21.2}}, "median minutes for one hole on 32 CPUs, with each functional starting from the last one's orbitals": {"PBEsol": 6.5, "r²SCAN": 6.5, "HSE06": 39.2}, "run_times": ["single points of the ground state in VASP, in PBEsol, then r²SCAN, then HSE06, 4 runs (260 to 261 atoms): 3,046 to 6,824 s each on 32 vCPUs (AMD EPYC).", "single points with a core hole in VASP, in PBEsol, then r²SCAN, then HSE06, 28 runs (260 to 261 atoms): 2,379 to 4,289 s each on 32 vCPUs (AMD EPYC, Intel Xeon).", "single points with a core hole in VASP, in PBEsol, then r²SCAN (260 atoms): 2,051 s on 32 vCPUs (AMD EPYC)."]}